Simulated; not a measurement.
{"formula": "Sr2SnO4", "space_group": "Cmce", "property": "point defect", "of": {"defect": "Sn on Sr's site"}, "method": {"name": "HSE06 supercell at one k-point, with the atoms held where r²SCAN left them after a search in PBEsol, and corrected for its size", "program": "VASP 6.6.1, with our DFT code for the band gap and the permittivities, and pydefect 0.10.1 for the correction", "known_error": "This sort of defect wasn't checked systematically, but donors' levels deeper than 0.1 eV were 0.3 eV from measured ones on average, and anion vacancies' 0.5 eV."}, "notes": ["Charges from +2 to 0 were calculated, in a supercell of 84 atoms whose images lie 11.6 Å apart. There, at one mean-value k-point, away from Γ, VASP relaxed nine defect structures with PBEsol, and then, with r²SCAN, the best at each charge that the defect held. A relaxation stops, often at its first step in the second functional, once it is predicted to gain under 4 meV more in the first or 8 meV in the second, and that gain is counted. One that runs out of steps may have up to 50 meV left. The size correction (after Kumagai and Oba) uses a static permittivity of 11 to 28 by axis.", "VASP then ran HSE06 on three of the defect's structures and on the perfect cell, with the atoms held. Those are the states that were stable in r²SCAN or might become so, and the hybrid hasn't tested any other charge. The valence-band top is the perfect cell's highest level, moved by r²SCAN's step from its k-point to the true top, and the gap of 4.6 eV is HSE06's by our DFT code. These values leave out spin–orbit coupling, which hardly changes the ground state's gap.", "The remaining notes are on the crystal's structure and ground state.", "The gap in r²SCAN is typically 20 to 30% too narrow, by our tests."], "caution": "Some of these results are doubtful; see the notes after them.", "values": {"host_band_gap_eV": 4.61, "stable_charges": [2, 0], "further_charges_may_be_stable": true, "transition_levels": [{"charges": "+2/0", "above_valence_band_eV": 2.46, "below_conduction_band_eV": 2.15}]}, "structure": {"cell": {"a": 5.719, "b": 12.534, "c": 5.806}, "sites": [["Sr", "8f", 0, 0.1469, 0.4873], ["Sn", "4a", 0, 0, 0], ["O", "8e", 0.25, 0.4834, 0.25], ["O", "8f", 0, 0.1628, 0.0466]], "relaxed_in": "r²SCAN", "starting_structure": "a calculated one from the Materials Project"}, "ground_state": {"method": "r²SCAN", "program": "our DFT code", "energy_above_hull_meV_per_atom": 0, "magnetic_order": "none"}, "notes_on_the_results": {"notes": ["As the Fermi level rises through the gap, the defect's charge goes from +2 to 0. (+2/0) lies 2.46 eV above the valence-band top and 2.15 eV below the conduction-band bottom. It takes more than one electron at once (negative U), and there the charge +1 lies 0.45 eV higher. No negative state was found to be stable in the gap.", "Counting from the valence-band top, the study from r²SCAN's energies, in the same gap, has (+2/0) at 2.41 eV.", "At a charge of +2, it has 6 O at 2.02 to 2.37 Å, where Sr had 8 O at 2.41 to 2.87 Å (of which 2 O are now 3.32 to 3.60 Å away), and lies 0.4 Å off the site, and one O atom has moved 0.8 Å towards the defect's site. At a charge of 0, it has 4 O at 2.14 to 3.02 Å, where Sr had 8 O at 2.41 to 2.87 Å (of which 4 O are now 3.05 to 3.34 Å away), and lies 0.4 Å off the site.", "No run was made at a negative charge, since the search stops where PBEsol shows no level of the defect's own for more electrons, so such a state isn't ruled out.", "Places off the site weren't searched at a charge of +2, and so small an ion may lie lower at one. Only the nearest neighbours are listed, so longer bonds may be left out.", "HSE06 often makes so wide a gap too narrow, by a few tenths of an eV or, in the widest, by over 2 eV, so levels may lie further from one edge or both than is given, and one just inside the true gap may be missed.", "Another form of this crystal is 1 meV per atom lower, so this one may be unstable to a distortion that this supercell can't hold."]}, "run_times": {"this_property": ["Our DFT code, r²SCAN single point (14 atoms, 48 k-points): 7 s on 4 vCPUs (AMD EPYC).", "Our DFT code, HSE06 single point with band energies (14 atoms, 36 k-points, bands at 1 k-point): 25 s on 16 vCPUs (AMD EPYC).", "Our DFT code, r²SCAN single point with band energies (14 atoms, 90 k-points, bands at 4 k-points): 12 s on 4 vCPUs (AMD EPYC).", "Our DFT code, r²SCAN DFPT Γ-point phonons, permittivity and Born charges with their ground state (14 atoms, 48 k-points, further k-points of its own for the field's response): 28 s on 16 vCPUs (AMD EPYC).", "pydefect, finite-size charge corrections, 8 runs: 2 to 3 s each on 4 vCPUs (AMD EPYC), summing to 20 s.", "Its runs, timed or not, include those on the perfect crystal, and the semilocal search for the defect's structures."]}}